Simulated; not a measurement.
{"formula": "TiO(SO4)", "space_group": "C2/c", "property": "Seebeck coefficient against doping and temperature", "of": {"carriers": "holes"}, "method": {"name": "Boltzmann equation at a constant relaxation time, on HSE06's bands with spin–orbit coupling, as our own script fitted them to its levels and r²SCAN's", "program": "The DFT code and BoltzTraP2 26.3.1", "known_error": "In our only tests with gaps over 1 eV in r²SCAN, on three oxides and TiCoSb, whose gaps reach 2.2 eV, it fell short of all 14 measured coefficients, typically by a third."}, "notes": ["BoltzTraP2 interpolated the bands from 314 k-points that symmetry leaves distinct, and misses further points near the edges by about 3 meV.", "Each mass is that of one parabolic band with as many holes and the same conductivity or Seebeck coefficient.", "The values without an axis are for grains of all orientations side by side. In so low a symmetry the axes are the conductivity's principal ones, which are found anew at each doping and temperature.", "While one sign of carrier conducts, the coefficient depends on how the relaxation time changes with energy, and not on its length. The second set of values has scattering in proportion to the density of states, which in doped crystals missed measurements by more, nearly always falling short, and sometimes had the wrong sign.", "Doping only moves the Fermi level in the static crystal's bands, which is crude at 10²¹ per cm³. Phonon drag and polarons are left out, and whether the crystal can be so doped or so heated isn't calculated.", "The remaining notes are on the crystal's structure and ground state.", "In a wide-gap oxide of Ti, V, Nb, Ta, Mo or W, the gap in r²SCAN is typically 0 to 15% below the measured edge of absorption, by our tests."], "caution": "Some of these results are doubtful; see the notes after them.", "values": {"net_doping_per_cm3": [1e+18, 1e+19, 1e+20, 1e+21], "seebeck_coefficient_microvolt_per_K": {"300 K": [780, 582, 384, 184], "600 K": [809, 610, 412, 209], "900 K": [821, 623, 424, 221]}, "seebeck_coefficient_with_scattering_by_density_of_states_microvolt_per_K": {"300 K": [765, 567, 371, 189], "600 K": [821, 623, 424, 224], "900 K": [834, 635, 436, 235]}, "seebeck_coefficient_by_axis_microvolt_per_K": {"best conducting": {"300 K": [781, 583, 384, 184], "600 K": [808, 609, 410, 208], "900 K": [819, 621, 422, 220]}, "second": {"300 K": [784, 586, 388, 190], "600 K": [812, 614, 415, 212], "900 K": [822, 623, 424, 221]}, "third": {"300 K": [759, 561, 363, 164], "600 K": [801, 603, 404, 204], "900 K": [832, 634, 435, 237]}}, "conductivity_over_relaxation_time_1e18_per_ohm_m_s": {"300 K": [0.0051, 0.051, 0.51, 4.8], "600 K": [0.0038, 0.038, 0.38, 3.6], "900 K": [0.003, 0.03, 0.3, 2.9]}, "conductivity_over_relaxation_time_by_axis_1e18_per_ohm_m_s": {"best conducting": {"300 K": [0.009, 0.09, 0.89, 8.5], "600 K": [0.0068, 0.068, 0.67, 6.4], "900 K": [0.0053, 0.053, 0.53, 5.0]}, "second": {"300 K": [0.005, 0.05, 0.49, 4.7], "600 K": [0.0039, 0.039, 0.39, 3.7], "900 K": [0.0031, 0.031, 0.31, 2.9]}, "third": {"300 K": [0.0013, 0.013, 0.13, 1.2], "600 K": [0.00089, 0.0089, 0.088, 0.81], "900 K": [0.0007, 0.007, 0.07, 0.66]}}, "fermi_level_below_the_valence_band_top_eV": {"300 K": [-0.18, -0.12, -0.06, 0.01], "600 K": [-0.4, -0.29, -0.17, -0.04], "900 K": [-0.64, -0.46, -0.28, -0.09]}, "conductivity_mass_in_electron_masses": {"300 K": [5.5, 5.5, 5.6, 5.9], "600 K": [7.3, 7.3, 7.4, 7.8], "900 K": [9.3, 9.3, 9.3, 9.8]}, "seebeck_mass_in_electron_masses": {"300 K": [9.2, 9.2, 9.2, 8.4], "600 K": [5.7, 5.7, 5.7, 5.2], "900 K": [4.2, 4.2, 4.2, 3.8]}, "highest_power_factor_over_relaxation_time_1e10_W_per_m_K2_s": {"300 K": 16, "600 K": 16, "900 K": 14}, "doping_at_that_power_factor_per_cm3": {"300 K": 1e+21, "600 K": 1e+21, "900 K": 1e+21}, "seebeck_coefficient_at_that_power_factor_microvolt_per_K": {"300 K": 188, "600 K": 209, "900 K": 221}, "gap_of_these_bands_eV": 4.31}, "structure": {"cell": {"a": 5.145, "b": 13.783, "c": 9.489, "beta": 89.94}, "sites": [["Ti", "4c", 0.25, 0.25, 0], ["Ti", "4e", 0, 0.0887, 0.25], ["S", "8f", 0.2499, 0.3919, 0.4331], ["O", "8f", 0.0092, 0.3481, 0.0851], ["O", "8f", 0.0515, 0.1851, 0.5912], ["O", "8f", 0.201, 0.1709, 0.1566], ["O", "8f", 0.2219, 0.0313, 0.6698], ["O", "8f", 0.2268, 0.0699, 0.4216]], "relaxed_in": "r²SCAN", "starting_structure": "a calculated one from the Materials Project"}, "ground_state": {"method": "r²SCAN", "program": "dft", "energy_above_hull_meV_per_atom": 0, "magnetic_order": "none"}, "notes_on_the_results": {"notes": ["The holes are so heavy that they may hop rather than move in bands, which the calculation assumes.", "The bands are r²SCAN's, corrected by a fit to HSE06's own levels at 48 k-points. Near the edges the fit misses a point that is left out of it by about 12 meV, on average.", "The bands have a gap of 4.31 eV, against a gap of 3.08 eV in r²SCAN with spin–orbit coupling.", "Within 0.3 eV of their top, the valence bands have maxima at a point near k = (0.04, 0.7, 0.04) (one valley) and at the zone-boundary point k = (0, 1, 0) (one valley, 0.02 eV lower). Here k is in the reciprocal axes of the conventional cell. Near the valence band's top the fit misses one of HSE06's own levels by 27 meV, so a valley there may be only the fit's, and the holes' masses and coefficients may be well off. Valleys with a barrier of under 15 meV between them count as one.", "The highest power factor is sought among the dopings of 10¹⁷ to 10²¹ per cm³ that give the coefficient the carriers' own sign, and leave the Fermi level within 0.5 eV of the gap. At 600 and 900 K it is still rising at one of those limits."]}, "run_times": {"this_property": ["r²SCAN+SOC single point with band energies, 7 runs (28 atoms, 45 k-points): from 20 s (bands at 6 k-points) to 73 s (bands at 78 k-points) on 16 vCPUs (AMD EPYC), summing to 5.5 min.", "Gaussian-process model of a hybrid's correction to the bands, 4 runs: 1 to 5 s each on 4 vCPUs (Intel Xeon), summing to 13 s.", "HSE06+SOC single point with band energies, 4 runs (28 atoms, 12 k-points, light settings): from 64 s (bands at 9 k-points) to 94 s (bands at 12 k-points) on 32 vCPUs (AMD EPYC), summing to 5.3 min.", "BoltzTraP2, band interpolation and Boltzmann transport (28 atoms, 22 bands, 314 irreducible k-points): 7 s on 4 vCPUs (Intel Xeon).", "BoltzTraP2, band interpolation and search for valleys (28 atoms, 22 bands, 314 irreducible k-points): 3 s on 4 vCPUs (Intel Xeon).", "Together these used 4.3 vCPU-hours."]}}